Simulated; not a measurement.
{"formula": "CoIr2Te6", "space_group": "C2/m", "property": "plasma frequency and Fermi velocity", "method": {"name": "r²SCAN", "program": "The DFT code and BoltzTraP2 26.3.1", "known_error": "In our tests on 28 metals, its plasma frequencies missed the measured ones by 13% in the median and were mostly too high, most of all in the magnets Fe and FeSn, at 1.7 and 2.6 times the measured."}, "notes": ["BoltzTraP2 interpolated the bands from 728 irreducible k-points. The sums over the Fermi surface are at 300 K, without spin–orbit coupling. The plasma frequency is Drude's, unscreened. All electrons are taken to have one mean free path λ, which isn't calculated. Correlations that make electrons heavier are left out.", "These are the figures of the magnetic order that is given, and can change much with that order.", "The remaining notes are on the crystal's structure and ground state.", "r²SCAN can give a metal moments that are too large, or that the real one lacks, and can choose the wrong order."], "caution": "The crystal's structure or ground state is in some doubt; see the notes after the results.", "structure": {"cell": {"a": 19.839, "b": 3.99, "c": 5.371, "beta": 90.3}, "sites": [["Co", "2a", 0, 0, 0], ["Ir", "4i", 0.3416, 0, 0.5115], ["Te", "4i", 0.1173, 0, 0.2055], ["Te", "4i", 0.2177, 0, 0.738], ["Te", "4i", 0.4574, 0, 0.2779]], "relaxed_in": "r²SCAN", "starting_structure": "a calculated one, made by putting other elements into a structure from the Materials Project or the Crystallography Open Database and relaxing it with the learned potential PET-OMat"}, "values": {"plasma_frequency_eV": 2.09, "rms_fermi_velocity_1e5_m_per_s": 3.91, "resistivity_times_mean_free_path_1e-16_ohm_m2": 49.0, "lowest_plasma_frequency_eV": 1.48, "highest_plasma_frequency_eV": 2.45, "resistivity_times_mean_free_path_along_best_axis_1e-16_ohm_m2": 34.7, "resistivity_times_mean_free_path_along_worst_axis_1e-16_ohm_m2": 97.4, "spin_polarisation_of_current_percent": 60}, "ground_state": {"method": "r²SCAN", "program": "dft", "energy_above_hull_meV_per_atom": 12, "magnetic_order": "ferromagnetic", "kind_of_order_is_decided_in_this_method": false}, "notes_on_the_results": {"notes": ["The plasma frequency is 2.45 eV along b, 2.23 at 12° from [10−1] and 1.48 at 27° from the normal to the ab plane, with a root mean square of 2.09.", "The resistivity times λ is 34.7 × 10⁻¹⁶ Ω m² along b, 45.1 at 11° from [10−1] and 97.4 at 26° from the normal to the ab plane, with a harmonic mean of 49.0.", "The mean plasma frequency is 1.87 eV for the majority spin and 0.93 eV for the minority spin, which add in squares. In these sums the two spins have 0.15 and 0.11 states per eV and atom, with root-mean-square velocities of 4.67 and 2.62 × 10⁵ m/s. With one relaxation time, the current's spin polarisation is 60%, in favour of the majority spin.", "The remaining notes are on the crystal's structure and ground state.", "The magnetic order is undecided, since the lowest states are too close to rank with confidence."]}, "run_times": {"this_property": ["r²SCAN single point with band energies, 5 runs (9 atoms, 480 k-points, spin-polarised): from 35 s (bands at 112 k-points) to 73 s (bands at 728 k-points) on 16 vCPUs (AMD EPYC), summing to 4.3 min.", "BoltzTraP2, band interpolation and Boltzmann transport, 3 runs (9 atoms, 6 bands): from 3 s (112 irreducible k-points) to 5 s (728 irreducible k-points) on 4 vCPUs (AMD EPYC), summing to 11 s.", "Together these used 70 vCPU-minutes."]}}